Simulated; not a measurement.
{"formula": "NbH2", "space_group": "Fm-3m", "property": "plasma frequency and Fermi velocity", "method": {"name": "r²SCAN", "program": "The DFT code and BoltzTraP2 26.3.1", "known_error": "In our tests on 28 metals, its plasma frequencies missed the measured ones by 13% in the median and were mostly too high, most of all in the magnets Fe and FeSn, at 1.7 and 2.6 times the measured."}, "notes": ["BoltzTraP2 interpolated the bands from 256 irreducible k-points. The sums over the Fermi surface are at 300 K, without spin–orbit coupling. The plasma frequency is Drude's, unscreened. All electrons are taken to have one mean free path λ, which isn't calculated. Correlations that make electrons heavier are left out."], "structure": {"cell": {"a": 4.547}, "sites": [["Nb", "4a", 0, 0, 0], ["H", "8c", 0.25, 0.25, 0.25]], "relaxed_in": "r²SCAN", "starting_structure": "a measured one from the Crystallography Open Database"}, "values": {"plasma_frequency_eV": 6.05, "rms_fermi_velocity_1e5_m_per_s": 5.96, "resistivity_times_mean_free_path_1e-16_ohm_m2": 8.17}, "ground_state": {"method": "r²SCAN", "program": "dft", "energy_above_hull_meV_per_atom": 0, "magnetic_order": "none"}, "run_times": {"this_property": ["r²SCAN single point with band energies, 3 runs (3 atoms, 12×12×12 k-mesh): from 3 s (bands at 104 k-points) to 5 s (bands at 320 k-points) on 4 vCPUs (AMD EPYC), summing to 11 s.", "BoltzTraP2, band interpolation and Boltzmann transport, 2 runs (3 atoms): 6 s (2 bands, 104 irreducible k-points) and 8 s (3 bands, 256 irreducible k-points) on 4 vCPUs (Intel Xeon).", "Together these used 1.7 vCPU-minutes."]}}